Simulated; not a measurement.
{"fragment": "Co(iPr-amd)2", "formula": "CoC16H34N4", "covered_by": "iPr-amd*, 1 in the cell, or 0.6 a nm²", "abbreviations": {"iPr-amd": "N,N'-diisopropylacetamidinate, C8H17N2"}, "face": "CoSi(100)", "about": "Part of a network of reactions for the thermal atomic layer deposition of CoSi on itself. The slab was cut from the crystal at rev-vdW-DF2's lattice (a = 4.419 Å), and is 7.5 Å thick, with its lowest 50% of atoms held and Co and Si outermost. In rev-vdW-DF2 it had the lowest surface energy, by only 1 to 3%, of 29 endings of 6 low-index faces that aren't polar, each in its smallest cell, at chemical potentials midway between those of the film's equilibria with its two neighbouring solids. In rev-vdW-DF2's tests of this slab with Cl, CO and an adatom, a finer k-mesh than the energies' moved an energy of adsorption by up to 0.008 eV (0.5%), a wider cell (where the site was the same) by 0.005 eV (0.3%), and more held layers by 0.01 eV (0.7%), where the percentages are of those energies' mean size. The clean slab has no moment in rev-vdW-DF2, but r²SCAN+rVV10 has a magnetic state that is 20 meV an atom lower, which isn't used.", "method": "Plane-wave PAW DFT in our DFT code. rev-vdW-DF2 made the structures and vibrations, from starts that learned potentials proposed, and r²SCAN+rVV10, optB88-vdW and RPBE are single points on those structures. optB88-vdW is close kin to rev-vdW-DF2, so their agreement shows little. RPBE has no dispersion, so it binds large fragments too weakly, to the slab and to each other. A star marks what is adsorbed. Energies are electronic, with no zero-point energy unless they say so. PET-MAD ran with D3 dispersion. The slab is Co64Si64, with its lowest 64 atoms held, in a cell of 1.56 nm² by 30 Å, with a dipole correction. Its k-mesh is 2×2 shifted for structures and 2×2 shifted for energies, which are extrapolated from a Gaussian smearing of 0.2 eV. Each energy had a search for lower electronic states. rev-vdW-DF2's also tested for a magnet, and the other methods have spin only where it found one. In a bond or a structure the slab's atoms are marked (s) and the layer's (l), and z is from the slab's highest atom under the layer alone. Atoms count as bonded within 1.22 times the sum of their covalent radii plus 0.1 Å, and hollows of different stacking aren't told apart. Wavenumbers are with the slab held still, so by the reduced mass the stretch of a bond to one of its atoms is too low, by up to about half where that atom is much the lighter. The layer is held still too, so the stretch of a heavy atom's bond to one of its light atoms can be several times too low. The layer's copies are spectators, and whatever the equation names is added to them. Every structure has that same count, which stay whole on the slab but are arranged anew, and its energy is taken against the layer alone, as its own search arranged it, which needn't be the lowest way. What is added can squeeze the spectators into the rest of a small cell, which can cost more than on a wide face at this coverage. Only a metal atom that is added, bare or in a complex, may bond to spectators, and not if one of its ligands is their like. Any other bond to one counts as another species, and so as another step. Whether such a layer would form, or last at a process's temperature, isn't tested here.", "the_layer_alone_in_rev-vdW-DF2": {"copies_by_their_bonds": {"N to 1 Co; N to 1 Si": 1}}, "known_errors": ["Against 9 binding energies of H, O and small molecules on Ru, Rh and Ir, derived from measurements, the mean absolute error was 0.33 eV (29% of the mean size) in rev-vdW-DF2, 0.49 (43%) in r²SCAN+rVV10, 0.33 (29%) in optB88-vdW and 0.29 (25%) in RPBE. In rev-vdW-DF2, all of them were too strong. RPBE's error is mostly that of NH₃ and two alkanes, which it binds too weakly or not at all. In rev-vdW-DF2, 7 differences between them of over 0.2 eV (0.61 on average) were 25% off, and 100% had the right sign. So rev-vdW-DF2 missed our pass mark (0.2 eV and 25%, with differences under 50% off and 85% right in sign). Trends between faces are barely tested. No measured case had a halogen, a precursor or a large ligand, or was on Mo or a compound.", "In all 26 whole reactions that were checked against tabulated enthalpies (of metal halides, carbonyls and RuO₄), all four methods put the way from the gaseous precursor to the film too far uphill, by a mean 1.6 to 1.9 eV a molecule (47% to 57% of the mean size). Their spread doesn't show this error, and how it's shared among the steps is unknown.", "That check is of clean faces. Among spectators only two values were checked, water's binding among O on Ru and CO's barrier to burning among O on Rh (with 0.44 of a layer, against the measured 0.5), and the mean absolute error was 0.18 eV (20% of the mean size) in rev-vdW-DF2, 0.33 (37%) in r²SCAN+rVV10, 0.18 (21%) in optB88-vdW and 0.27 (30%) in RPBE. These are too few for a pass.", "A lower arrangement may exist. A fragment that is no step's reactant has seldom had such a start.", "Of 161 random states and tops on covered faces, a search twice as long from another seed found one lower by over 0.1 eV for 29 (18%), by 1.12 eV at most, and only a higher one for 25. It found one for 1 of the 2 that had none.", "In 14 random cases with no spin in the narrower cells, VASP's r²SCAN+rVV10 gave the saddles' heights over their two ends within 0.008 eV of this program's on average (1.0% of their mean size), and 0.04 eV at worst."], "search": "The learned potential PET-MAD relaxed 56 starts, and then 32 changes to the lowest. The starts brought the free molecule down onto the layer or into a hole in it, or took its poses from the clean face, so a lower form may lie behind a barrier. One more had DFT's state on the clean face, held while the spectators settled. Another learned potential relaxed the lowest again. DFT relaxed 7 of the proposed structures. The given state is from one that was taken from the path of a step.", "reaction": "Co(iPr-amd)2(g) → Co(iPr-amd)2*", "its_energy_eV": {"covered": {"rev-vdW-DF2": -2.91, "optB88-vdW": -3.22, "RPBE": 1.96, "range": "5.18 eV, 192% of their mean size (0.31 eV without RPBE)", "signs": "differ, but only by RPBE's"}, "clean": {"rev-vdW-DF2": -4.35, "optB88-vdW": -4.43, "RPBE": -0.25}}, "rise_from_the_clean_face_eV": {"rev-vdW-DF2": 1.45, "r²SCAN+rVV10": 1.52, "optB88-vdW": 1.21, "RPBE": 2.21, "range": "1.00 eV, 63% of their mean size (0.31 eV without RPBE)", "signs": "agree"}, "entrance": "PET-MAD pressed the molecule through the layer onto the slab and lifted it off in several ways, and DFT relaxed only the highest point of the lowest one or two, with the height of its centre held and springs that keep its bonds from stretching far, which can raise it. A point whose layer then moved by over 0.8 Å is passed over, so the easiest way in may be lower. It lay 5.7 Å from the slab, and at -0.50 eV against the free molecule in rev-vdW-DF2. So no clear barrier over the gas was seen, but the potential may hide one further in. The layer moved by up to 0.3 Å in that relaxation, so a point further in may lie higher.", "in_rev-vdW-DF2": {"bonded": "Co to 3 Co and 2 Si; N to 1 Co (×2)", "bonded_on_the_clean_face": "Co to 3 Co and 2 Si; N to 1 Si (×2); N to 1 Co (×2)", "bonds_to_the_slab_Å": {"Co1–Si(s)": [2.27, 2.27], "Co1–Co(s)": [2.64, 2.67, 2.71], "N7–Co(s)": [2.01], "N34–Co(s)": [1.99]}, "own_bonds_Å": {"C2–C6": 1.5, "Co1–N7": 2.06, "C6–N7": 1.42, "N7–C8": 1.51, "C8–C10": 1.53, "C8–C14": 1.53, "C6–N18": 1.29, "N18–C19": 1.47, "C19–C21": 1.52, "C19–C25": 1.54, "C29–C33": 1.52, "C33–N34": 1.33, "N34–C35": 1.49, "C35–C37": 1.54, "C35–C41": 1.54, "Co1–N45": 1.93, "C33–N45": 1.34, "N45–C46": 1.49, "C46–C48": 1.52, "C46–C52": 1.54}, "bader_charge_e": -0.61, "bader_charges_e": {"Co1": 0.35, "C2": 0.0, "C6": 0.96, "N7": -1.02, "C8": 0.31, "C10": 0.01, "C14": 0.01, "N18": -1.11, "C19": 0.35, "C21": 0.02, "C25": 0.02, "C29": 0.01, "C33": 1.01, "N34": -1.08, "C35": 0.32, "C37": 0.01, "C41": -0.0, "N45": -1.08, "C46": 0.33, "C48": 0.01, "C52": 0.02}, "work_function_eV": {"the_layer_alone": 3.95, "with_it": 3.33}, "moment_of_the_cell_μB": 1.65, "wavenumbers_cm-1": "57 66 73 78 85 101 103 111 118 126 133 142 143 150 153 154 161 175 180 182 196 202 208 218 220 225 232 241 243 248 259 271 283 293 300 304 325 347 358 377 404 407 428 439 443 449 464 487 502 538 578 591 609 666 718 767 780 790 800 853 861 876 889 892 904 911 911 913 926 933 948 952 987 1002 1009 1011 1020 1076 1083 1092 1094 1097 1105 1112 1123 1133 1135 1144 1157 1206 1274 1276 1282 1299 1307 1308 1326 1333 1337 1338 1339 1341 1346 1347 1352 1357 1358 1362 1369 1406 1408 1410 1417 1420 1422 1423 1427 1430 1435 1437 1440 1442 1444 1446 1449 1453 1455 1461 1469 1486 1582 2752 2828 2901 2901 2912 2919 2931 2931 2935 2938 2945 2949 2951 2971 2980 2982 2984 2985 2993 2998 2998 3002 3008 3012 3020 3026 3032 3043 3053 3061 3071 3089 3111 3127", "to_the_nearest_spectators_Å": ["H3–H(l) 1.83"], "structure_Å": "Co1 0.00 0.00 1.17; C2 -2.54 -3.01 3.00; H3 -2.18 -3.84 2.39; H4 -3.62 -2.91 2.84; H5 -2.36 -3.24 4.06; C6 -1.85 -1.73 2.59; N7 -0.57 -1.81 1.97; C8 0.53 -2.43 2.79; H9 1.43 -2.27 2.16; C10 0.44 -3.93 3.09; H11 1.41 -4.26 3.49; H12 0.24 -4.54 2.20; H13 -0.32 -4.15 3.85; C14 0.71 -1.72 4.13; H15 -0.16 -1.88 4.78; H16 1.59 -2.13 4.65; H17 0.85 -0.64 4.00; N18 -2.37 -0.56 2.70; C19 -3.75 -0.39 3.16; H20 -4.42 -1.07 2.59; C21 -4.16 1.05 2.84; H22 -3.94 1.29 1.78; H23 -3.58 1.77 3.44; H24 -5.23 1.21 3.02; C25 -3.96 -0.66 4.66; H26 -3.34 0.01 5.27; H27 -5.01 -0.48 4.93; H28 -3.72 -1.70 4.93; C29 2.25 1.92 4.25; H30 2.57 2.97 4.19; H31 1.43 1.86 4.96; H32 3.08 1.34 4.66; C33 1.85 1.39 2.89; N34 2.78 1.12 1.98; C35 4.21 1.18 2.37; H36 4.72 0.92 1.43; C37 4.64 0.08 3.37; H38 3.86 -0.68 3.47; H39 5.55 -0.43 3.00; H40 4.87 0.48 4.37; C41 4.73 2.58 2.75; H42 5.78 2.68 2.44; H43 4.16 3.36 2.23; H44 4.69 2.78 3.83; N45 0.55 1.13 2.63; C46 -0.52 1.90 3.32; H47 -1.39 1.73 2.67; C48 -0.26 3.40 3.33; H49 0.54 3.71 4.02; H50 0.01 3.76 2.32; H51 -1.17 3.92 3.65; C52 -0.95 1.40 4.71; H53 -1.10 0.32 4.71; H54 -0.26 1.67 5.52; H55 -1.92 1.88 4.95; Co(s) -1.47 0.17 -1.02; Si(s) 0.71 -0.79 -0.83; Si(s) 0.09 1.88 -0.10; Co(s) 2.33 0.72 0.08; Co(s) -0.81 -2.33 0.04; H(l) -1.62 -5.50 1.88"}, "notes": ["Each method takes the free molecule at its own lowest spin, with 1 unpaired electron in rev-vdW-DF2, but 3 in r²SCAN+rVV10 and 3 in RPBE. On the surface they all began from rev-vdW-DF2's spin, so one that favours another may bind it too weakly, by up to several tenths of an eV."], "doubts": ["Some of these results are doubtful; see the notes after them."], "notes_on_the_results": {"doubts": ["Co(iPr-amd)2* has a moment, but r²SCAN+rVV10 would make the whole slab a magnet. So that method ran without spin, and its energy includes rev-vdW-DF2's change with spin, of -0.10 eV.", "In rev-vdW-DF2 1 of 7 starts of Co(iPr-amd)2* didn't stay as they were. The lowest of those became Co(iPr-amd)* + iPr-amd*, 0.40 eV above the given state, which may be short-lived.", "Co(iPr-amd)2* on the clean face has a moment, but r²SCAN+rVV10 would make the whole slab a magnet. So that method ran without spin, and its energy includes rev-vdW-DF2's change with spin, of -0.08 eV."]}, "run_times": ["a search for a fragment's layers with the learned potential PET-MAD (236 atoms): 4,004 s on 16 vCPUs (AMD EPYC).", "anneals by molecular dynamics, and relaxations with a learned potential, and not DFT (155 atoms): 88 s on one shared H100.", "relaxations with a learned potential, and not DFT, 2 runs (155 to 210 atoms): 2 to 4 s each on one shared H100.", "rev-vdW-DF2 relaxation of a slab in our DFT code, 12 runs (155 to 210 atoms): 487 to 3,906 s each on 16 vCPUs (AMD EPYC, Intel Xeon).", "rev-vdW-DF2 single point on a slab in our DFT code, with a search for lower electronic states, 9 runs (155 to 210 atoms): 66 to 3,136 s each on 16 vCPUs (AMD EPYC, Intel Xeon).", "a search for a fragment's poses with the learned potential PET-MAD (183 atoms): 3,096 s on 16 vCPUs (AMD EPYC).", "a search for a fragment's poses among spectators with the learned potential PET-MAD (210 atoms): 3,225 s on 16 vCPUs (AMD EPYC).", "a search for spectators' places around a held fragment with the learned potential PET-MAD (210 atoms): 271 s on 16 vCPUs (Intel Xeon).", "r²SCAN+rVV10 single point on a slab in our DFT code, with a search for lower electronic states, 4 runs (155 to 210 atoms): 344 to 492 s each on 16 vCPUs (AMD EPYC, Intel Xeon).", "optB88-vdW single point on a slab in our DFT code, with a search for lower electronic states, 4 runs (155 to 210 atoms): 116 to 2,255 s each on 16 vCPUs (AMD EPYC, Intel Xeon).", "RPBE single point on a slab in our DFT code, with a search for lower electronic states, 4 runs (155 to 210 atoms): 169 to 2,451 s each on 16 vCPUs (Intel Xeon).", "rev-vdW-DF2 force constants of an adsorbate by finite differences in our DFT code, 10 runs (210 atoms): 2,009 to 7,957 s each on 16 vCPUs (AMD EPYC, Intel Xeon).", "rev-vdW-DF2 relaxation with a molecule's height held in our DFT code, with the learned potential PET-MAD choosing the steps, 2 runs (210 atoms): 880 to 950 s each on 16 vCPUs (AMD EPYC)."]}